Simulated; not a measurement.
{"formula": "C14H12MnNO3", "space_group": "P-1", "property": "band gap", "method": {"name": "HSE06, without phonons or spin–orbit coupling, but for the values that name the coupling", "program": "dft", "known_error": ""}, "notes": ["Coordinates of k are in the reciprocal axes of the conventional cell."], "structure": {"cell": {"a": 6.826, "b": 7.001, "c": 13.076, "alpha": 80.15, "beta": 81.41, "gamma": 89.2}, "sites": [["N", "2i", 0.2221, 0.2237, 0.1569], ["H", "2i", 0.0156, 0.059, 0.3618], ["H", "2i", 0.0653, 0.6085, 0.143], ["H", "2i", 0.096, 0.9595, 0.1391], ["H", "2i", 0.1331, 0.3281, 0.0088], ["H", "2i", 0.1621, 0.1607, 0.7113], ["H", "2i", 0.214, 0.7918, 0.4603], ["H", "2i", 0.2286, 0.9462, 0.2477], ["H", "2i", 0.3069, 0.4766, 0.0487], ["H", "2i", 0.3233, 0.1816, 0.5279], ["H", "2i", 0.3478, 0.491, 0.4043], ["H", "2i", 0.3584, 0.9726, 0.1191], ["H", "2i", 0.3837, 0.256, 0.0075], ["Mn", "2i", 0.2403, 0.6775, 0.7547], ["C", "2i", 0.0023, 0.7917, 0.6727], ["C", "2i", 0.0233, 0.4996, 0.2116], ["C", "2i", 0.0931, 0.3039, 0.2268], ["C", "2i", 0.0837, 0.4658, 0.6901], ["C", "2i", 0.0999, 0.6467, 0.6182], ["C", "2i", 0.1694, 0.2969, 0.6569], ["C", "2i", 0.1998, 0.6554, 0.5144], ["C", "2i", 0.2253, 0.014, 0.1667], ["C", "2i", 0.2626, 0.3273, 0.0498], ["C", "2i", 0.2441, 0.7852, 0.8668], ["C", "2i", 0.2591, 0.3095, 0.5551], ["C", "2i", 0.2738, 0.4878, 0.484], ["C", "2i", 0.4134, 0.4987, 0.7933], ["C", "2i", 0.4283, 0.8377, 0.6809], ["O", "2i", 0.2498, 0.8553, 0.9406], ["O", "2i", 0.4492, 0.0573, 0.3674], ["O", "2i", 0.4744, 0.6211, 0.1849]], "relaxed_in": "r²SCAN+rVV10", "starting_structure": "a measured one from the Crystallography Open Database"}, "values": {"band_gap_eV": 3.87, "gap_type": "direct", "valence_top_at": "zone-boundary point k = (0.5, 0, 0.5)", "conduction_bottom_at": "zone-boundary point k = (0.5, 0, 0.5)", "least_direct_gap_eV": 3.87, "band_gap_with_spin_orbit_eV": 3.86}, "ground_state": {"method": "r²SCAN+rVV10", "program": "dft", "energy_above_hull_meV_per_atom": 242, "band_gap_eV": 2.95, "magnetic_order": "none"}, "notes_on_the_results": {"notes": ["The valence bands are as high at a point near k = (0.26, −0.14, 0.51), to within 0.01 eV.", "The gap with spin–orbit coupling is HSE06's, less the 0.01 eV that the coupling takes from the gap in r²SCAN on this structure.", "The remaining notes are on the crystal's structure and ground state.", "Its volume ends 5% smaller than in the measured structure from which it began. The calculation leaves out thermal and zero-point expansion."]}, "run_times": {"this_property": ["HSE06 single point with band energies (62 atoms, 18 k-points, bands at 9 k-points): 55 s on 32 vCPUs (Intel Xeon).", "r²SCAN single point, 2 runs (62 atoms): 4 s (18 k-points) and 47 s (80 k-points) on 16 vCPUs.", "r²SCAN single point with band energies, 3 runs (62 atoms, 18 k-points): from 6 s (bands at 15 k-points) to 68 s (bands at 95 k-points) on 16 vCPUs, summing to 1.9 min.", "r²SCAN+SOC single point with band energies (62 atoms, 18 k-points, with a search for the band edges over many further k-points): 50 s on 16 vCPUs (Intel Xeon).", "Together these used 86 vCPU-minutes.", "Of these, the runs added for a study of the band edges with spin–orbit coupling (methods run: r²SCAN, r²SCAN+SOC) used 57 vCPU-minutes.", "A calculation may also rest on runs that weren't added for it."]}}